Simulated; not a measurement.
{"formula": "BiO(IO3)", "space_group": "Pca2_1", "property": "an insulator's gap by self-consistent GW, the same whatever the starting functional", "method": {"name": "QSGW, starting from the crystal as relaxed in r²SCAN+rVV10", "program": "VASP 6.6.1; our DFT code", "as_run": ["QSGW, by VASP on top of our DFT code's G₀W₀, on the structure that r²SCAN+rVV10 relaxed in our DFT code, without spin–orbit coupling or phonons. Starting from HSE06, the levels and orbitals are iterated in both G and the screening."], "by_quantity": ["band gap, least direct gap: QSGW"], "in_general": "Quasiparticle self-consistent GW iterates the levels and orbitals until they reproduce themselves, so it doesn't depend on the starting functional. Its screening lacks the attraction between electrons and holes and is too weak, so its gaps were 0.55 eV wider than measured ones on average over 154 crystals (Großmann and colleagues, 2025). Spin–orbit coupling and phonons, which both narrow gaps, are left out. Our DFT code calculates the first step and VASP the further cycles. Our own scripts extrapolate the first step in plane waves and k-points, add the cycles' change, corrected for their coarse mesh, and interpolate onto denser bands."}, "notes": ["QSGW, by VASP on top of our DFT code's G₀W₀, on the structure that r²SCAN+rVV10 relaxed in our DFT code, without spin–orbit coupling or phonons. Starting from HSE06, the levels and orbitals are iterated in both G and the screening."], "values": {"band_gap_by_QSGW_in_eV": 4.79, "least_direct_gap_by_QSGW_in_eV": 4.99}, "structure": {"cell": {"a": 5.621, "b": 11.016, "c": 5.702}, "sites": [["Bi", "4a", 0.016, 0.1102, 0], ["I", "4a", 0.0021, 0.368, 0.4776], ["O", "4a", 0.1177, 0.2189, 0.3859], ["O", "4a", 0.1531, 0.7017, 0.227], ["O", "4a", 0.2398, 0.001, 0.7359], ["O", "4a", 0.2418, 0.4315, 0.1342]], "relaxed_in": "r²SCAN+rVV10", "starting_structure": "a measured one from the Crystallography Open Database"}, "notes_on_the_results": {"notes": ["Band gap by QSGW: 4.79 eV, indirect, from the zone-boundary point k = (0.5, 0.5, 0) to the zone-boundary point k = (0, 0.5, 0). The least direct gap is 4.99 eV, at the zone-boundary point k = (0, 0.5, 0). Here k is in the reciprocal axes of the conventional cell.", "Between the two edge states HSE06 gives a gap of 3.56 eV, one step of GW from it gives 4.23 and QSGW gives 4.79.", "Spin–orbit coupling narrows r²SCAN's gap by 0.23 eV, which isn't included."], "on_the_method": {"caveats": ["The numerical error is about ±0.20 eV, its largest part from interpolating between the mesh's k-points."], "uncertainty_of_the_calculation": {"band gap": "0.2 eV"}}}, "run_times": {"this_calculation": ["Our DFT code, G₀W₀@HSE06 quasiparticle energies with their ground state, 2 runs (24 atoms, 914 bands, 100 eV screening cutoff): 39 s (8 k-points) and 92 s (18 k-points) on 16 vCPUs (AMD EPYC).", "Our DFT code, G₀W₀@r²SCAN quasiparticle energies with their ground state, 3 runs (24 atoms, 2 k-points): from 15 s (914 bands, 100 eV screening cutoff) to 60 s (1,827 bands, 165 eV screening cutoff) on 4 vCPUs (AMD EPYC), summing to 1.8 min.", "Our DFT code, G₀W₀@r²SCAN quasiparticle energies with their ground state (24 atoms, 2 k-points, 3,489 bands, 260 eV screening cutoff): 87 s on 16 vCPUs (Intel Xeon).", "Our DFT code, r²SCAN+rVV10 single point with band energies, 2 runs (24 atoms, 24 k-points): 17 s (bands at 7 k-points) and 22 s (bands at 1 k-point) on 4 vCPUs.", "Our DFT code, r²SCAN single point (24 atoms, 24 k-points): 15 s on 4 vCPUs (AMD EPYC).", "Our DFT code, r²SCAN single point (24 atoms, 120 k-points): 10 s on 16 vCPUs (AMD EPYC).", "Our DFT code, r²SCAN single point with band energies, 3 runs (24 atoms, 24 k-points): from 13 s (bands at 48 k-points) to 21 s (bands at 61 k-points) on 16 vCPUs, summing to 54 s.", "Our DFT code, r²SCAN single point with band energies (24 atoms, 24 k-points, bands at 4 k-points): 13 s on 4 vCPUs (AMD EPYC).", "Our DFT code, r²SCAN+SOC single point with band energies (24 atoms, 24 k-points, with a search for the band edges over many further k-points): 33 s on 16 vCPUs (AMD EPYC)."]}}